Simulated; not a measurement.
{"formula": "CaPt2O6", "space_group": "P-31m", "property": "magnetic ground state among collinear orders", "method": {"name": "r²SCAN", "program": "dft", "known_error": "On oxides and halides that come out as metals without a U in our tests, it told rightly whether a magnet has a net moment or is an antiferromagnet in 25 of 44, and gave moments to 32 of 38 that have no magnetic order. Its competing phases and elements may have used one too. Put on one zero, their energies agreed within 0.13 meV per atom in nine of ten, but about one magnetic run in fifty ended in another state."}, "notes": ["The moments are spins alone, and a site's is that within a sphere whose radius is about 0.4 of its atom's shortest bond.", "The values with spin–orbit coupling rest on a further run, with no atom moved and the spins started along c. All the others leave it out.", "Without a U, r²SCAN can turn an insulating oxide or halide with moments into a metal.", "The magnetic orders were compared without spin–orbit coupling, which is strong on Pt, and can change which is lowest.", "r²SCAN can give a metal moments that are too large, or that the real one lacks, and can choose the wrong order."], "caution": "Some of these results are doubtful; see the notes after them.", "values": {"magnetic_order": "ferromagnetic", "kind_of_order_is_decided_in_this_method": true, "net_moment_μB_per_formula_unit": 2.0, "magnetisation_T": 0.2, "site_moments_μB": {"Pt": 0.31, "O": 0.19}, "spin_polarisation_at_fermi_level_percent": -99, "whole_band_gap_of_the_insulating_spin_eV": 2.37, "with_spin_orbit": {"sizes_of_spin_moments_μB": {"Pt": 0.26, "O": 0.15}, "net_spin_moment_μB_per_formula_unit": 1.64}, "without_it_on_the_same_k_points": {"sizes_of_spin_moments_μB": {"Pt": 0.31, "O": 0.19}, "net_spin_moment_μB_per_formula_unit": 2.0}, "list_of_orders": [{"order": "parallel spins", "energy_meV_per_magnetic_atom": 0}, {"order": "spins opposed in none of the O–Pt pairs at 1.97 Å, none of the Pt–Pt pairs at 3.02 Å and all of the O–O pairs at 3.14 Å", "energy_meV_per_magnetic_atom": 13.5}, {"order": "spins opposed in 1/3 of the O–Pt pairs at 1.97 Å, 1/3 of the Pt–Pt pairs at 3.02 Å and 1/3 of the O–O pairs at 3.14 Å (0.1 μB on Pt and 0.2 μB on only half of the O)", "energy_meV_per_magnetic_atom": 29}]}, "structure": {"cell": {"a": 5.222, "c": 4.921}, "sites": [["Ca", "1a", 0, 0, 0], ["Pt", "2d", "1/3", "2/3", 0.5], ["O", "6k", 0.3639, 0, 0.2847]], "relaxed_in": "r²SCAN", "starting_structure": "a calculated one from the Alexandria database"}, "ground_state": {"method": "r²SCAN", "program": "dft", "energy_above_hull_meV_per_atom": 80}, "notes_on_the_results": {"notes": ["By their coarse meshes of k-points, the list's energies can be several meV off.", "The polarisation is averaged over about 0.1 eV, and is negative since it favours the minority spin.", "This is the lowest state found from 12 collinear starts. The list's distances and energies, per Pt, are from rougher runs with fewer k-points, on the structure relaxed from parallel spins. With the two compared states relaxed and with the full k-points, the best other state lies 11.1 meV per Pt higher. The list leaves out further states, from +29 up.", "The Pt ions lie on a symmetry axis and, by a rough count from the net moment, may have their d level partly filled. Uniform strains that split it led to no clearly lower state, but no run started from a Jahn–Teller distortion that alternates from ion to ion. So r²SCAN could have missed a gap that needs such a distortion, or an order of the orbitals or charges.", "It is a half-metal, with its gap in the majority spin.", "Spin–orbit coupling takes the ground state's density of states at the Fermi level from 0.63 to 0.79 per eV per atom. So large a change may come from a sharp peak, and is then unreliable."]}}